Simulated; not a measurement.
{"formula": "Cs2KCoCl6", "space_group": "Immm", "property": "a calculation that gave no result", "of": {"calculation": "the phonons' Boltzmann equation", "settings": {"functional": "r2SCAN+U", "temperature": 300, "grain": 100}}, "method": {"name": "the phonons' Boltzmann equation, for the crystal as relaxed in r²SCAN+U+rVV10 (U = 2.3 eV on Co)", "program": "dft"}, "notes": ["The remaining notes are on the crystal's structure and ground state.", "In our tests on five chlorides and bromides, the gap in r²SCAN with a U was up to 1.5 eV too narrow.", "r²SCAN+U+rVV10 can choose the wrong magnetic order, or give one to a crystal that really has none.", "With a U, an order of the d orbitals can distort a crystal far more than it really does."], "structure": {"cell": {"a": 7.448, "b": 7.493, "c": 10.633}, "sites": [["Cs", "4i", 0, 0, 0.2503], ["K", "2b", 0, 0.5, 0.5], ["Co", "2d", 0.5, 0, 0.5], ["Cl", "4j", 0.5, 0, 0.2754], ["Cl", "8n", 0.2223, 0.2764, 0]], "relaxed_in": "r²SCAN+U+rVV10 (U = 2.3 eV on Co)", "starting_structure": "a calculated one from the Alexandria database"}, "ground_state": {"method": "r²SCAN+U+rVV10", "program": "dft", "energy_above_hull_meV_per_atom": 44, "magnetic_order": "antiferromagnetic"}, "notes_on_the_results": {"notes": ["The conductivity isn't settled, since in 1 of the first 2 pairs of displaced supercells the electrons settled with other magnetic moments than the crystal's at rest.", "The remaining notes are on the crystal's structure and ground state.", "The crystal's structure is within 0.1 Å of space group Fm-3m.", "The crystal's relaxation began in space group Fm-3m with 10 atoms in the primitive cell, and didn't keep that symmetry."]}, "run_times": {"this_calculation": ["Drawing of randomly displaced supercells: 1 s on 4 vCPUs (Intel Xeon).", "r²SCAN+U+rVV10 single point, with its SCF unconverged, 2 runs (100 atoms, 4 k-points, spin-polarised): 24 to 51 min each on 16 vCPUs (AMD EPYC).", "r²SCAN+U+rVV10 single point, 2 runs (100 atoms, 4 k-points, spin-polarised): 39 to 74 min each on 32 vCPUs.", "r²SCAN+U+rVV10 single point, 2 runs (60 atoms, 6 k-points, spin-polarised): 10 to 41 min each on 16 vCPUs (AMD EPYC).", "Together these used 94 vCPU-hours."]}}